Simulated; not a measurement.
{"formula": "Zn2GeSiAs4", "space_group": "I-42m", "property": "refractive index and optical absorption", "method": {"name": "r²SCAN by independent particles, moved to HSE06's gap, without excitons, local fields, phonons or spin–orbit coupling", "program": "dft", "known_error": "In our tests on 54 crystals with direct gaps over 1.2 eV, it missed the refractive index measured below the gap by 3% on average, while Abbe numbers were about a quarter too high, and absorption near the edge was often only half the measured."}, "caution": "Some of these results are doubtful; see the notes after them.", "structure": {"cell": {"a": 5.563, "c": 11.353}, "sites": [["Zn", "4d", 0, 0.5, 0.25], ["Ge", "2a", 0, 0, 0], ["Si", "2b", 0, 0, 0.5], ["As", "8i", 0.2434, 0.2434, 0.3743]], "relaxed_in": "r²SCAN", "starting_structure": "a calculated one from the Alexandria database"}, "values": {"refractive_index_at_long_wavelengths": 3.53, "electronic_permittivity": 12.5, "refractive_index_at_589_nm": 3.52, "refractive_index_at_589_nm_by_polarisation": {"across c": 3.31, "along c": 3.89}, "birefringence_at_long_wavelengths": 0.001, "birefringence_at_589_nm": 0.582, "abbe_number": null, "onset_of_direct_absorption_at_1_per_μm_eV": 0.61, "onset_above_band_gap_eV": 0.17, "onset_of_direct_absorption_at_10_per_μm_eV": 1.61, "direct_absorption_at_589_nm_per_μm": 13, "efficiency_of_an_ideal_solar_cell_0.5_μm_thick_by_direct_absorption_percent": 10.7}, "ground_state": {"method": "r²SCAN", "program": "dft", "energy_above_hull_meV_per_atom": 35, "magnetic_order": "none"}, "notes_on_the_results": {"notes": ["Every transition is moved up by 0.40 eV, which makes the least direct gap 0.56 eV, as in HSE06. The band gap in HSE06 is 0.45 eV, and without phonons nothing is absorbed between the two.", "The transition across r²SCAN's least direct gap, at Γ, is allowed: its Kane energy 2|p|²/m is 4.05 eV, as a mean over polarisations (6.1 across c and 0.00 along c). That is summed over the 2 transitions within about 0.03 eV of the lowest.", "Some polarisation reaches 1 per μm at 0.59 eV, and at 0.87 eV all of them do, a spread of 0.29 eV. By axis, it is first reached at 0.59 eV across c and 0.87 eV along c.", "Up to 8 eV, the mean ε₂, smoothed, has peaks of 5.3 at 1.7 eV, 5.3 at 2.4 eV and 23 at 4.5 eV.", "Light of 589 nm lies above the direct gap, so the index there is the real part of a complex one, which we haven't tested and which can change fast with the wavelength. The mean index doesn't rise from 656 nm to 486, where it is 3.43 and 3.42, so it has no Abbe number.", "Sunlight (AM1.5G) offers 66.8 mA/cm² above the band gap of 0.45 eV, of which a film 500 nm thick on a mirror, with no reflection at its front, absorbs 60.3 by direct transitions. With only the radiative loss of a perfect absorber with that gap, a film's efficiency would be 10.7%. That is as uncertain as the absorption near the edge.", "The shift exceeds the gap that it corrects, so the strength of the absorption near the edge is uncertain.", "Spin–orbit coupling, which is left out, narrows the least direct gap by 0.10 eV, and may move the onsets by as much.", "The onsets share the error of HSE06's gap. In our tests on 27 semiconductors to which it gave under 1 eV, HSE06 missed the measured gap by 0.2 eV on average.", "The remaining notes are on the crystal's structure and ground state.", "In r²SCAN, a gap as narrow as this crystal's is often half the real one, or less."]}, "run_times": {"this_property": ["HSE06 single point with band energies, 2 runs (8 atoms, 75 k-points): 28 s (bands at 2 k-points) and 28 s (bands at 3 k-points) on 16 vCPUs (AMD EPYC).", "r²SCAN single point with independent-particle optics, 2 runs (8 atoms, 392 k-points): 21 s (1 k-point for the optics, 11 empty bands) and 3.9 min (34 empty bands) on 4 vCPUs (AMD EPYC).", "Together these used 32 vCPU-minutes."]}}